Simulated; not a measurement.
{"formula": "Pd8BiSe2", "space_group": "P-1", "property": "relaxed structure and formation energy", "method": {"name": "r²SCAN", "program": "dft", "known_error": "On compounds other than oxides and halides in our tests, it missed measured formation enthalpies by 0.06 eV per atom and volumes by 1.6% on average. Its competing phases and elements may have used any of our builds. Put on one zero, their energies agreed within 0.13 meV per atom in nine of ten, but about one magnetic run in fifty ended in another state."}, "notes": ["A learned potential took the relaxation's first steps, and DFT finished it. No distortion of lower symmetry was looked for, except any that an order of spins or orbitals brings, so the crystal may be unstable against one.", "The values with spin–orbit coupling rest on a further run, with no atom moved. All the others leave it out. In our tests on four compounds of Pb, formation energies lay 0.12 eV per atom below measured enthalpies on average without the coupling, and 0.03 below with it.", "The hull is built from a list of measured and predicted phases of these elements, in the same method. Most of those were relaxed by a learned potential and then loosely by DFT, which in a few left the potential's cell as it was.", "In our tests the cohesive energies of 22 transition metals missed by 0.4 eV per atom on average, and a compound carries its elements' errors in proportion.", "Without spin–orbit coupling, which lowers free atoms of Tl, Pb, Bi and Po, the cohesive energy is too high.", "The states at the Fermi level are averaged over about 0.1 eV.", "A label such as Pd1 counts that element's sites, in the structure's order.", "The formation energy is relative to fcc Pd (ferromagnetic in r²SCAN, unlike the real metal; the moments lower that metal by about 10 meV per Pd atom), rhombohedral Bi and trigonal Se.", "Our list of phases has no other structure of this formula, so none was compared."], "values": {"formation_energy_eV_per_atom": -0.199, "energy_above_hull_meV_per_atom": 56, "cohesive_energy_eV_per_atom": 3.85, "band_gap_eV": 0.0, "states_at_fermi_level_per_eV_per_atom": 0.45, "unenhanced_sommerfeld_coefficient_mJ_per_K2_per_mol_of_atoms": 1.06, "density_g_per_cm3": 10.87, "volume_Å3_per_atom": 16.93, "magnetic_order": "none", "formation_energy_with_spin_orbit_eV_per_atom": -0.176, "band_gap_with_spin_orbit_eV": 0.0, "states_at_fermi_level_with_spin_orbit_per_eV_per_atom": 0.47, "dimensions_of_bonding": 3, "is_polar": false, "nearest_neighbours_Å": {"Pd–Se": 2.44, "Pd–Bi": 2.74}, "neighbours": {"Pd1": "2 Se at 2.44 and 2.45 Å (140° apart), 8 Pd at 2.71 to 3.14 Å and 1 Bi at 3.10 Å", "Pd2": "1 Se at 2.45 Å, 8 Pd at 2.73 to 3.12 Å and 1 Bi at 2.74 Å", "Pd3": "3 Se (1 at 2.52, 1 at 3.04 and 1 at 3.09 Å), 7 Pd at 2.82 to 3.02 Å and 2 Bi at 2.83 and 3.29 Å", "Pd4": "2 Se at 2.50 and 2.68 Å, 9 Pd at 2.82 to 3.14 Å and 2 Bi at 2.84 and 3.22 Å", "Bi": "12 Pd at 2.74 to 3.29 Å [distorted cuboctahedron]", "Se": "8 Pd (6 at 2.44 to 2.68 and 2 at 3.04 to 3.09 Å)"}, "lowest_mixture_of_other_formulas": [{"formula": "Pd5Bi", "space_group": "C2/m", "share_of_atoms": 0.545, "formation_energy_eV_per_atom": -0.195, "structure_is_from": "Alexandria"}, {"formula": "Pd7Se4", "space_group": "P2_12_12", "share_of_atoms": 0.297, "formation_energy_eV_per_atom": -0.302, "structure_is_from": "the Materials Project"}, {"formula": "Pd17Se15", "space_group": "Pm-3m", "share_of_atoms": 0.157, "formation_energy_eV_per_atom": -0.375, "structure_is_from": "the Materials Project"}], "energy_above_that_mixture_meV_per_atom": 56}, "structure": {"cell": {"a": 4.589, "b": 6.68, "c": 7.128, "alpha": 116.18, "beta": 103.29, "gamma": 95.17}, "sites": [["Pd", "2i", 0.0779, 0.5265, 0.2059], ["Pd", "2i", 0.209, 0.9923, 0.3881], ["Pd", "2i", 0.2871, 0.7761, 0.6769], ["Pd", "2i", 0.4541, 0.2556, 0.9311], ["Bi", "1a", 0, 0, 0], ["Se", "2i", 0.3625, 0.3996, 0.6572]], "relaxed_in": "r²SCAN", "before_relaxation": {"source": "a calculated one from the Alexandria database", "space_group": "P-1", "cell": {"a": 4.579, "b": 6.764, "c": 7.233, "alpha": 116.67, "beta": 103.74, "gamma": 94.95}, "sites": [["Pd", "2i", 0.0776, 0.5094, 0.1999], ["Pd", "2i", 0.2029, 0.9804, 0.3805], ["Pd", "2i", 0.2924, 0.7724, 0.6735], ["Pd", "2i", 0.4534, 0.2567, 0.927], ["Bi", "1a", 0, 0, 0], ["Se", "2i", 0.3527, 0.3919, 0.649]]}}, "notes_on_the_results": {"notes": ["Through their 2 Se, Pd1 and Pd4 each share an edge with 1 Pd, and corners with 12 Pd (Pd–Se–Pd 67 to 159°). Through its 1 Se, Pd2 shares corners with 7 Pd (Pd–Se–Pd 62 to 152°). Through its 3 Se, Pd3 shares edges with 3 Pd, and corners with 15 Pd (Pd–Se–Pd 62 to 159°). That count leaves out Bi.", "No lower state came from starting with parallel spins."]}, "run_times": {"relaxation_and_ground_state": ["The learned potential PET-MAD, first guess at the structure, which DFT may not use (11 atoms): 13 s on 4 vCPUs (AMD EPYC).", "r²SCAN single point (11 atoms, 60 k-points, spin-polarised): 24 s on 4 vCPUs (AMD EPYC).", "r²SCAN single point, 4 runs (11 atoms): from 9 s (200 k-points, light settings) to 32 s (539 k-points) on 16 vCPUs (AMD EPYC), summing to 69 s.", "r²SCAN relaxation (11 atoms, 200 k-points, 7 steps): 29 s on 16 vCPUs (AMD EPYC).", "r²SCAN single point with band energies (11 atoms, 270 k-points, bands at 616 k-points): 36 s on 16 vCPUs (AMD EPYC).", "r²SCAN single point with density of states (11 atoms, 112 k-points, 896-point k-mesh for the density of states): 20 s on 16 vCPUs (AMD EPYC).", "r²SCAN+SOC single point with density of states (11 atoms, 112 k-points, 896-point k-mesh for the density of states): 84 s on 16 vCPUs (AMD EPYC).", "Together these used 66 vCPU-minutes."]}}